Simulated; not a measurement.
{"formula": "Ca5Zn", "space_group": "P4/mmm", "property": "optical response and colour of a metal", "method": {"name": "r²SCAN", "program": "dft", "known_error": "In our tests on 21 metals, its reflectance near 633 nm missed the measured one by 4 percentage points in the median, but by 19 to 28 in copper, TiN and AuAl₂, and in an earlier test by 38 in VN."}, "notes": ["The spectrum is that of independent particles, without local fields or spin–orbit coupling. The free electrons' damping isn't calculated, but taken as 0.1 eV. The transitions between bands are smeared by 0.1 eV, and their lifetimes, which would smooth peaks and dips, are left out.", "A reflectance is a flat surface's at normal incidence, and the colour is that of its mirror reflection in daylight. They and ε are means over polarisations. The film is free-standing and has that mean ε, and the sunlight is AM1.5G. The sphere is far smaller than the wavelength, and a value for a range is a mean over photon energy.", "The lowest plasmon is taken as the first energy at which ε₁ rises through zero with an ε₂ under 2, or under 5 if that zero is sharp. The strongest peak of energy loss can lie far higher."], "values": {"unscreened_plasma_energy_of_free_electrons_eV": 4.07, "least_unscreened_plasma_energy_over_polarisations_eV": 3.85, "polarisation_of_plasmon_and_onset": "along c", "lowest_plasmon_eV": 3.96, "interband_onset_eV": null, "width_of_clear_window_above_plasmon_eV": 0.0, "reflectance_percent": {"450 nm": 51, "550 nm": 75, "633 nm": 77, "650 nm": 77}, "permittivity_at_633_nm": {"ε1": -9.3, "ε2": 4.6}, "interband_ε2": {"0.5 eV": 53, "0.75 eV": 26, "1 eV": 14, "1.25 eV": 13, "1.5 eV": 10, "2 eV": 4.1, "3 eV": 2.7, "5 eV": 2.8}, "plasmonic_quality_−ε1/ε2_at_633_nm": 2.0, "colour_CIELAB": {"L*": 89, "a*": -4, "b*": 17, "C*": 18}, "sunlight_absorbed_by_an_opaque_piece_percent": 26, "daylight_through_a_10_nm_film_percent": 63, "width_of_hyperbolic_range_eV": 0.0, "absorption_of_a_small_sphere_in_water_um2_per_um3": {"400 to 700 nm": 67, "700 to 1350 nm": 5.6}, "mean_interband_ε2_from_800_to_2500_nm": 20}, "structure": {"cell": {"a": 3.795, "c": 15.236}, "sites": [["Ca", "1a", 0, 0, 0], ["Ca", "2g", 0, 0, 0.3857], ["Ca", "2h", 0.5, 0.5, 0.1918], ["Zn", "1d", 0.5, 0.5, 0.5]], "relaxed_in": "r²SCAN", "starting_structure": "a calculated one from the Alexandria database"}, "ground_state": {"method": "r²SCAN", "program": "dft", "energy_above_hull_meV_per_atom": 12, "magnetic_order": "none"}, "notes_on_the_results": {"notes": ["The free electrons' plasma energy is 4.07 eV (3.9 across c and 4.5 along c). The plasmon is given for light polarised along c, where the crystal conducts best. With the transitions between bands, the lowest plasmon lies at 3.96 eV, where that polarisation's ε₁ rises through zero and ε₂, with the free electrons' part, is 1.7. By axis, the lowest plasmons are: 4.19 eV across c and 3.96 eV along c.", "Up to 8 eV, the mean ε₂ of the transitions between bands has a local peak of 3.5 at 5.8 eV. For light polarised along c, the ε₂ of the transitions between bands is already over 1 at 0.3 eV, the lowest energy that is looked at, so no onset is given. It is over 1 at the plasmon, so no clear window, in which it would stay under 1, opens there.", "Between 0.5 and 5 eV, a small sphere of it in water absorbs with its most prominent peak at 2.59 eV, where its cross-section for each volume is 111 μm² per μm³ and ε is −3.8 + 2.5i for the polarisation that absorbs most. The sphere's plasmon needs ε₁ near −3.5 and a small ε₂.", "From 4.48 eV to 4.76 eV, ε₁ is negative for one polarisation and positive for another, and that is the widest of several such stretches. But to count as hyperbolic it has to be larger in size than ε₂ in both, and no such range is 0.05 eV wide. Within that stretch it comes nearest at 4.64 eV, where ε is −0.19 + 2.5i across c and 1.2 + 3.4i along c."]}, "run_times": {"this_property": ["r²SCAN single point with independent-particle optics (6 atoms, 256 k-points, 128-point k-mesh for the optics, 117 bands, k·p interpolation between the k-points): 50 s on 4 vCPUs (AMD EPYC)."]}}